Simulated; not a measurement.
{"formula": "YScTeS", "space_group": "R3m", "property": "Bader charges", "method": {"name": "r²SCAN, with Bader's analysis of the density", "program": "our DFT code", "known_error": "In our tests on over 100 crystals, our DFT code's and VASP's mean charges of an element differed by 0.01 e in the median, and by about 0.3 e at most, in perchlorates, where our DFT code's match a calculation with all the electrons."}, "notes": ["A Bader charge is not an oxidation state: in a salt it's usually smaller, and in an alloy it also counts how the atoms share the space.", "Our own script averages the atoms' charges, and gives any maximum of the density on a bond between two like atoms of a non-metal or metalloid to those atoms.", "Electrons between the atoms, as in an electride, count as an atom's unless the density has a maximum there.", "The values leave out spin–orbit coupling."], "structure": {"cell": {"a": 3.914, "c": 20.891}, "sites": [["Y", "3a", 0, 0, 0], ["Sc", "3a", 0, 0, 0.196], ["Te", "3a", 0, 0, 0.4344], ["S", "3a", 0, 0, 0.5957]], "relaxed_in": "r²SCAN", "starting_structure": "a calculated one from the Alexandria database"}, "values": {"mean_charges_e": {"Y": 1.69, "Sc": 1.51, "Te": -1.36, "S": -1.84}, "mean_basin_volumes_Å3": {"Y": 15.6, "Sc": 12.9, "Te": 36.6, "S": 27.2}}, "ground_state": {"method": "r²SCAN", "program": "our DFT code", "energy_above_hull_meV_per_atom": 61, "magnetic_order": "none"}, "run_times": {"this_property": ["Our DFT code, r²SCAN single point with Bader charges (4 atoms, 2,704 k-points): 22 s on 4 vCPUs (AMD EPYC)."]}}